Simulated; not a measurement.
{"formula": "Ca2Mg(PO4)2·2H2O", "space_group": "P-1", "property": "infrared spectrum", "method": {"name": "r²SCAN, from the harmonic vibrations at Γ and the Born charges", "program": "dft", "known_error": "In our tests of r²SCAN on 200 measured infrared and Raman lines of 41 crystals, half of the frequencies were within 1.6% and nine in ten within 7%, soft ones worst, but no intensity was compared with a measurement."}, "notes": ["By symmetry, the optical modes are 27Ag, seen in Raman spectra alone; and 27Au, seen in infrared spectra alone.", "Only a few kinds of bond are examined in naming a mode's motion, so it may also stretch others.", "The lines are at their harmonic, transverse frequencies. Stability away from Γ wasn't calculated. Intensities are areas, averaged over directions and for a mole of the formula as it's written. A relative one has the largest as 100, and is null where symmetry forbids the line. Only the main shares of the kinetic energy are given.", "The remaining notes are on the crystal's structure and ground state.", "The gap in r²SCAN is typically 20 to 30% too narrow, by our tests."], "caution": "Some of these results are doubtful; see the notes after them.", "values": {"infrared_active_lines": 27, "strongest_line_cm-1": 3205, "its_intensity_km_per_mol": 4975, "total_intensity_km_per_mol": 19739, "highest_polar_longitudinal_frequency_cm-1": 3288, "lines": [{"frequency_cm-1": 107, "symmetry": "Ag", "relative_intensity": null, "raman_active": true, "kinetic_energy": "Ca 53%, O 39%"}, {"frequency_cm-1": 129, "symmetry": "Ag", "relative_intensity": null, "raman_active": true, "kinetic_energy": "O 51%, Ca 30%, P 17%"}, {"frequency_cm-1": 138, "symmetry": "Au", "relative_intensity": 3, "raman_active": false, "kinetic_energy": "O 44%, Ca 40%"}, {"frequency_cm-1": 155, "symmetry": "Ag", "relative_intensity": null, "raman_active": true, "kinetic_energy": "O 50%, Ca 31%, P 18%"}, {"frequency_cm-1": 168, "symmetry": "Au", "relative_intensity": 2, "raman_active": false, "kinetic_energy": "O 54%, Ca 36%"}, {"frequency_cm-1": 186, "symmetry": "Ag", "relative_intensity": null, "raman_active": true, "kinetic_energy": "O 61%, Ca 29%"}, {"frequency_cm-1": 193, "symmetry": "Ag", "relative_intensity": null, "raman_active": true, "kinetic_energy": "Ca 46%, O 41%"}, {"frequency_cm-1": 196, "symmetry": "Au", "relative_intensity": 6, "raman_active": false, "kinetic_energy": "Ca 57%, O 36%"}, {"frequency_cm-1": 207, "symmetry": "Au", "relative_intensity": 4, "raman_active": false, "kinetic_energy": "O 76%, Ca 17%", "motion": "turns PO₄ groups"}, {"frequency_cm-1": 219, "symmetry": "Ag", "relative_intensity": null, "raman_active": true, "kinetic_energy": "O 52%, Ca 38%"}, {"frequency_cm-1": 224, "symmetry": "Ag", "relative_intensity": null, "raman_active": true, "kinetic_energy": "O 84%", "motion": "turns PO₄ groups"}, {"frequency_cm-1": 235, "symmetry": "Au", "relative_intensity": 5, "raman_active": false, "kinetic_energy": "O 75%, Ca 18%", "motion": "turns PO₄ groups"}, {"frequency_cm-1": 248, "symmetry": "Au", "relative_intensity": 6, "raman_active": false, "kinetic_energy": "O 54%, Mg 28%"}, {"frequency_cm-1": 257, "symmetry": "Ag", "relative_intensity": null, "raman_active": true, "kinetic_energy": "O 83%", "motion": "turns PO₄ groups"}, {"frequency_cm-1": 270, "symmetry": "Ag", "relative_intensity": null, "raman_active": true, "kinetic_energy": "O 69%, Ca 23%"}, {"frequency_cm-1": 280, "symmetry": "Au", "relative_intensity": 9, "raman_active": false, "kinetic_energy": "Mg 76%, O 22%", "motion": "stretches Mg–O"}, {"frequency_cm-1": 288, "symmetry": "Au", "relative_intensity": 2, "raman_active": false, "kinetic_energy": "O 53%, Ca 29%"}, {"frequency_cm-1": 304, "symmetry": "Au", "relative_intensity": 7, "raman_active": false, "kinetic_energy": "Mg 71%, O 22%", "motion": "stretches Mg–O"}, {"frequency_cm-1": 310, "symmetry": "Ag", "relative_intensity": null, "raman_active": true, "kinetic_energy": "O 80%", "motion": "shifts H₂O groups"}, {"frequency_cm-1": 332, "symmetry": "Au", "relative_intensity": 6, "raman_active": false, "kinetic_energy": "O 83%", "motion": "shifts H₂O groups"}, {"frequency_cm-1": 334, "symmetry": "Ag", "relative_intensity": null, "raman_active": true, "kinetic_energy": "O 71%, Ca 24%", "motion": "shifts H₂O groups"}, {"frequency_cm-1": 359, "symmetry": "Au", "relative_intensity": 6, "raman_active": false, "kinetic_energy": "O 73%, Ca 15%", "motion": "shifts H₂O groups"}, {"frequency_cm-1": 419, "symmetry": "Ag", "relative_intensity": null, "raman_active": true, "kinetic_energy": "O 98%", "motion": "bends PO₄ groups"}, {"frequency_cm-1": 429, "symmetry": "Ag", "relative_intensity": null, "raman_active": true, "kinetic_energy": "O 98%", "motion": "bends PO₄ groups"}, {"frequency_cm-1": 438, "symmetry": "Au", "relative_intensity": 0, "raman_active": false, "kinetic_energy": "O 98%", "motion": "bends PO₄ groups"}, {"frequency_cm-1": 451, "symmetry": "Au", "relative_intensity": 0, "raman_active": false, "kinetic_energy": "O 95%", "motion": "bends PO₄ groups"}, {"frequency_cm-1": 460, "symmetry": "Ag", "relative_intensity": null, "raman_active": true, "kinetic_energy": "O 91%", "motion": "shifts H₂O groups"}, {"frequency_cm-1": 544, "symmetry": "Au", "relative_intensity": 8, "raman_active": false, "kinetic_energy": "O 72%, P 24%", "motion": "bends PO₄ groups"}, {"frequency_cm-1": 555, "symmetry": "Ag", "relative_intensity": null, "raman_active": true, "kinetic_energy": "O 75%, P 20%", "motion": "bends PO₄ groups"}, {"frequency_cm-1": 563, "symmetry": "Au", "relative_intensity": 6, "raman_active": false, "kinetic_energy": "O 67%, P 24%", "motion": "bends PO₄ groups"}, {"frequency_cm-1": 575, "symmetry": "Au", "relative_intensity": 4, "raman_active": false, "kinetic_energy": "O 59%, Mg 26%", "motion": "stretches Mg–O"}, {"frequency_cm-1": 582, "symmetry": "Au", "relative_intensity": 2, "raman_active": false, "kinetic_energy": "O 67%, P 16%, Mg 15%", "motion": "bends PO₄ groups"}, {"frequency_cm-1": 593, "symmetry": "Ag", "relative_intensity": null, "raman_active": true, "kinetic_energy": "O 75%, P 22%", "motion": "bends PO₄ groups"}, {"frequency_cm-1": 597, "symmetry": "Ag", "relative_intensity": null, "raman_active": true, "kinetic_energy": "O 77%, P 21%", "motion": "bends PO₄ groups"}, {"frequency_cm-1": 773, "symmetry": "Ag", "relative_intensity": null, "raman_active": true, "kinetic_energy": "H 90%", "motion": "turns H₂O groups"}, {"frequency_cm-1": 815, "symmetry": "Au", "relative_intensity": 7, "raman_active": false, "kinetic_energy": "H 91%", "motion": "turns H₂O groups"}, {"frequency_cm-1": 906, "symmetry": "Ag", "relative_intensity": null, "raman_active": true, "kinetic_energy": "H 80%, O 18%", "motion": "turns H₂O groups"}, {"frequency_cm-1": 926, "symmetry": "Ag", "relative_intensity": null, "raman_active": true, "kinetic_energy": "H 76%, O 17%", "motion": "turns H₂O groups"}, {"frequency_cm-1": 937, "symmetry": "Au", "relative_intensity": 4, "raman_active": false, "kinetic_energy": "O 89%", "motion": "stretches P–O"}, {"frequency_cm-1": 944, "symmetry": "Au", "relative_intensity": 29, "raman_active": false, "kinetic_energy": "H 70%, O 22%", "motion": "turns H₂O groups"}, {"frequency_cm-1": 946, "symmetry": "Ag", "relative_intensity": null, "raman_active": true, "kinetic_energy": "O 90%", "motion": "stretches P–O symmetrically"}, {"frequency_cm-1": 965, "symmetry": "Au", "relative_intensity": 36, "raman_active": false, "kinetic_energy": "O 57%, P 38%", "motion": "stretches P–O antisymmetrically"}, {"frequency_cm-1": 986, "symmetry": "Ag", "relative_intensity": null, "raman_active": true, "kinetic_energy": "O 47%, P 36%, H 17%", "motion": "stretches P–O antisymmetrically"}, {"frequency_cm-1": 991, "symmetry": "Au", "relative_intensity": 24, "raman_active": false, "kinetic_energy": "O 55%, P 35%", "motion": "stretches P–O antisymmetrically"}, {"frequency_cm-1": 1010, "symmetry": "Ag", "relative_intensity": null, "raman_active": true, "kinetic_energy": "O 53%, P 40%", "motion": "stretches P–O antisymmetrically"}, {"frequency_cm-1": 1018, "symmetry": "Au", "relative_intensity": 5, "raman_active": false, "kinetic_energy": "H 90%", "motion": "turns H₂O groups"}, {"frequency_cm-1": 1095, "symmetry": "Au", "relative_intensity": 23, "raman_active": false, "kinetic_energy": "O 49%, P 41%", "motion": "stretches P–O antisymmetrically"}, {"frequency_cm-1": 1098, "symmetry": "Ag", "relative_intensity": null, "raman_active": true, "kinetic_energy": "O 56%, P 42%", "motion": "stretches P–O antisymmetrically"}, {"frequency_cm-1": 1622, "symmetry": "Au", "relative_intensity": 5, "raman_active": false, "kinetic_energy": "H 95%", "motion": "bends H₂O groups"}, {"frequency_cm-1": 1753, "symmetry": "Ag", "relative_intensity": null, "raman_active": true, "kinetic_energy": "H 96%", "motion": "bends H₂O groups"}, {"frequency_cm-1": 2942, "symmetry": "Ag", "relative_intensity": null, "raman_active": true, "kinetic_energy": "H 91%", "motion": "stretches O–H antisymmetrically"}, {"frequency_cm-1": 3004, "symmetry": "Au", "relative_intensity": 88, "raman_active": false, "kinetic_energy": "H 94%", "motion": "stretches O–H"}, {"frequency_cm-1": 3205, "symmetry": "Au", "relative_intensity": 100, "raman_active": false, "kinetic_energy": "H 93%", "motion": "stretches O–H"}, {"frequency_cm-1": 3209, "symmetry": "Ag", "relative_intensity": null, "raman_active": true, "kinetic_energy": "H 95%", "motion": "stretches O–H"}]}, "structure": {"cell": {"a": 5.438, "b": 5.718, "c": 6.779, "alpha": 107.44, "beta": 97.22, "gamma": 108.65}, "sites": [["Ca", "2i", 0.3479, 0.6987, 0.2391], ["Mg", "1a", 0, 0, 0], ["H", "2i", 0.0803, 0.1698, 0.6831], ["H", "2i", 0.1457, 0.1231, 0.3974], ["P", "2i", 0.3359, 0.6658, 0.7559], ["O", "2i", 0.0686, 0.9497, 0.2779], ["O", "2i", 0.1063, 0.666, 0.8719], ["O", "2i", 0.2799, 0.3769, 0.6144], ["O", "2i", 0.3655, 0.8425, 0.6244], ["O", "2i", 0.4038, 0.2543, 0.0713]], "relaxed_in": "r²SCAN", "starting_structure": "a measured one from the Crystallography Open Database"}, "ground_state": {"method": "r²SCAN", "program": "dft", "energy_above_hull_meV_per_atom": 0, "magnetic_order": "none"}, "notes_on_the_results": {"notes": ["The second strongest line, at 3004 cm⁻¹, is 88% as strong as the strongest, so a small error could make them change places.", "The Born charges, as means over directions and each element's atoms, are 2.43 for Ca, 2.16 for Mg, 0.76 for H, 3.34 for P and −1.67 for O. A line's dipole needn't follow from the mean Born charges, since their principal values run from 0.29 to 1.62 for H and from −2.72 to −1.13 for O.", "A proton lies in a short hydrogen bond, which harmonic vibrations describe poorly."]}, "run_times": {"this_property": ["r²SCAN DFPT Γ-point phonons, permittivity and Born charges with their ground state (19 atoms, 60 k-points, further k-points of its own for the field's response): 32 s on 16 vCPUs (AMD EPYC)."]}}